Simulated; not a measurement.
{"formula": "V5Mn4Pd", "space_group": "P4/mmm", "property": "magnetic ordering temperature, exchange couplings and magnons", "method": {"name": "r²SCAN linear response, with a classical Monte Carlo", "program": "The DFT code and UppASD 6.0.2"}, "notes": ["The spins are turned slightly, with all the electrons free to relax, and the energy is mapped on E = −Σ J e·e over pairs of unit vectors, so a positive J favours parallel spins.", "The response is on a k-mesh of 648 points, with 112 empty bands and a smearing of 0.1 eV.", "The Curie–Weiss temperature is much rougher than an ordering temperature, and can have the wrong sign where couplings compete.", "A coupling's neighbours are the number of such pairs that an atom of its first site has, on average.", "An element's sites are numbered as they come in the structure.", "The remaining notes are on the crystal's structure and ground state.", "r²SCAN can give a metal moments that are too large, or that the real one lacks, and can choose the wrong order.", "r²SCAN's large moments on V made several metals' volumes over 5% too large in our tests."], "caution": "Some of these results are doubtful; see the notes after them.", "values": {"curie_temperature_K": 2480, "mean_field_temperature_K": 3610, "curie_weiss_temperature_K": -6070, "model_keeps_the_order": true, "magnon_bandwidth_meV": 922, "mean_spins_with_what_they_induce_μB": {"V1": 2.35, "V2": 2.31, "V3": 2.39, "Mn1": 2.64, "Mn2": 2.68}, "chief_couplings": [{"pair": "V2–Mn2", "distance_Å": 2.57, "neighbours": 4, "spins": "opposed", "J_meV": -150.9}, {"pair": "V1–Mn1", "distance_Å": 2.58, "neighbours": 8, "spins": "opposed", "J_meV": -156.3}, {"pair": "V3–Mn2", "distance_Å": 2.58, "neighbours": 4, "spins": "opposed", "J_meV": -138.8}, {"pair": "V2–Mn1", "distance_Å": 2.58, "neighbours": 4, "spins": "opposed", "J_meV": -153.7}, {"pair": "V1–V1", "distance_Å": 2.97, "neighbours": 4, "spins": "parallel", "J_meV": -63.4}, {"pair": "V2–V2", "distance_Å": 2.97, "neighbours": 4, "spins": "parallel", "J_meV": -59.2}, {"pair": "V3–V3", "distance_Å": 2.97, "neighbours": 4, "spins": "parallel", "J_meV": -54.9}, {"pair": "V3–V3", "distance_Å": 5.44, "neighbours": 4, "spins": "parallel", "J_meV": 21.2}, {"pair": "V2–V3", "distance_Å": 2.99, "neighbours": 1, "spins": "parallel", "J_meV": -63.1}]}, "structure": {"cell": {"a": 2.968, "c": 15.441}, "sites": [["V", "1a", 0, 0, 0], ["V", "2g", 0, 0, 0.1943], ["V", "2g", 0, 0, 0.3879], ["Mn", "2h", 0.5, 0.5, 0.0968], ["Mn", "2h", 0.5, 0.5, 0.2905], ["Pd", "1d", 0.5, 0.5, 0.5]], "relaxed_in": "r²SCAN", "starting_structure": "a calculated one from the Alexandria database"}, "ground_state": {"method": "r²SCAN", "program": "dft", "energy_above_hull_meV_per_atom": 64, "magnetic_order": "ferrimagnetic"}, "notes_on_the_results": {"notes": ["Its ordering temperature is far above any that has been measured, so it is probably much too high.", "In this calculation it is a metal. The moment on Pd (0.13 μB) counts as induced, and not as a spin.", "All of one atom's couplings add up to: V1 +1030, V2 +984, V3 +422, Mn1 +978, Mn2 +963 meV. In such a sum each counts as positive where it favours this order. The model fades them out between 7 and 14 Å, and each sum is of the faded ones, though the chief couplings are given whole. Couplings that aren't listed change these sums markedly. In the model, parallel spins lie 1210 meV per spin above this order, with the structure held.", "In the model this order is stable against every small turn, so no spiral, canting or other order lies lower.", "Near its ordering temperature its more weakly coupled spins have lost most of their order, which loosens the ties among the rest. So that temperature is from a second Monte Carlo, on a larger sample that is shaped for the stiffness left there. It is only an estimate, and may be the temperature at which the order spreads across one of that sample's layers. Couplings that oppose this order cancel 33% of those that favour it. The Monte Carlo's figure is sensitive to errors in that share. In a ferrimagnet the Curie–Weiss temperature describes only the susceptibility far above the transition, and says little about the transition itself.", "The magnons are from linear spin-wave theory without anisotropy, and the long waves' energy doesn't go as the square of their wavevector, so no stiffness is given for them. The higher magnons would be broadened by the electrons' spin flips."]}, "run_times": {"this_property": ["r²SCAN single point (10 atoms, 100 k-points, spin-polarised, light settings): 9 s on 4 vCPUs (AMD EPYC).", "r²SCAN single point with exchange couplings (10 atoms, 648 k-points, spin-polarised): 28 min on 16 vCPUs (AMD EPYC).", "UppASD, classical Heisenberg Monte Carlo temperature scan with the model's ground state and spin waves (9 spins and 3,462 couplings per cell, supercells of some thousands of spins): 60 s on 16 vCPUs (Intel Xeon).", "UppASD, classical Heisenberg Monte Carlo temperature scan on a larger sample (a supercell of some tens of thousands of spins): 6.7 min on 16 vCPUs (Intel Xeon).", "Together these used 9.6 vCPU-hours."]}}